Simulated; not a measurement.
{"material": "IrSn on InP(110)", "family": "metallic compounds on III–V and II–VI semiconductors", "design": {"semiconductor": "InP", "face": "(110)", "contact": "IrSn"}, "name": "IrSn on InP(110)", "semiconductor": "InP", "semiconductor_face": "(110)", "contact": "IrSn", "contact_structure": "relaxed from COD 1522618", "contact_space_group": "P6_3/mmc", "spin": "none, so any magnetic order is left out", "terminating_element": null, "segregated_element": null, "method": "Periodic cells of alternating semiconductor and contact, each with two interfaces and its own orientation of the contact, which takes the strain. The learned potential PET-MAD chose each cell's endings and arrangement. Our DFT code then relaxed all but the semiconductor's middle in r²SCAN (PAW, 480 eV). A barrier joins r²SCAN's Fermi level to the bulk's HSE06 band edges through the electrostatic potential in that middle, with spin–orbit coupling in the valence edge. It and the interface energy are means of the cell's two interfaces. The interface energy is against the bulk semiconductor and the strained contact, whose strain energy is the learned potential's, at the chemical potentials given, which are in the middle of any range that is left free, and against the pure element for any added atoms. That with no reservoir has each cell at the potentials that favour it least, of those that the two crystals allow. A relaxation has settled once its forces are under 0.12 eV/Å and the next step promises under 0.03 eV, or once they are under 0.35 eV/Å and two steps have gained under 0.03 eV.", "check_against_measurements": {"summary": "This method failed its comparison with measurements on such contacts. Against 47 published barriers of cleanly laid contacts on III–V crystals, nearly all pure metals and two on an antimony-covered face, it was 0.30 eV off (root mean square), and 0.19 eV too low on average. The difference between two contacts on one crystal was 0.22 eV off, which is worse than the 0.17 eV of predicting none, though the difference between two semiconductors under one metal did beat that. These compounds, the ordered alloys and interface energies are unchecked. So these values are this method's, and aren't known to be a real contact's.", "properties": {}}, "notes": ["every interface is clean and at 0 K; the search lets the outer 3 to 4 Å of each crystal mix, which for a reactive metal can take up most or all of the contact, as that may be only 11 Å thick", "the search is short and can miss the lowest arrangement, and the barriers have no image lowering or band bending", "the k-mesh is shifted to leave out the zone's centre, so states at a band's very edge aren't sampled; a negative barrier means that the Fermi level lies in the band, and its size is rough", "VASP supplied the band edges' small steps from the k-mesh to the true extrema, and the spin–orbit shift"], "caution": "Some of these results are doubtful; see the notes after them.", "electron_barrier_eV": 0.49, "hole_barrier_eV": 0.84, "hse06_band_gap_eV": 1.34, "interface_energy_J_per_m2": 0.75, "interface_energy_with_no_reservoir_J_per_m2": 0.94, "values_are": "means over the cells", "cells_without_a_result": 0, "barrier_standard_error_eV": 0.08, "barrier_standard_error_is": "from the 0.14 eV by which such a contact's cells usually scatter", "chemical_potentials_against_the_elements_eV": {"In": -0.38, "P": -0.38, "Ir": -0.32, "Sn": -0.32}, "cells": [{"contact_face": "(10-10)", "contact_strains_percent": [4.8, 4.7], "area_angstrom2": 49.3, "formula": "In22Ir12P24Sn16", "electron_barrier_eV": 0.46, "hole_barrier_eV": 0.88, "interface_energy_J_per_m2": 0.61, "rough_electron_barriers_at_the_semiconductors_upper_and_lower_faces_from_the_field_in_its_middle_eV": [0.51, 0.4], "k_mesh": [4, 4, 1], "largest_force_eV_per_angstrom": 0.102, "relaxation_settled": true, "thickest_mixed_layer_angstrom": 0.0, "contact_atoms": 28, "contact_atoms_over_3.6_angstrom_from_the_semiconductors": 20, "structure_from_the_learned_potential": {"lattice_angstrom": [[4.174, 5.904, 0.0], [-4.174, 5.904, 0.0], [-0.135, -3.312, 36.282]], "species": ["Sn", "Sn", "Ir", "Ir", "Ir", "Ir", "Sn", "Sn", "Sn", "Sn", "P", "P", "P", "P", "In", "In", "In", "In", "P", "P", "In", "In", "P", "P", "In", "In", "P", "P", "In", "In", "P", "P", "In", "In", "P", "P", "In", "In", "P", "P", "In", "In", "P", "P", "P", "P", "In", "In", "In", "In", "P", "P", "P", "P", "In", "In", "Sn", "Sn", "Sn", "Sn", "Ir", "Ir", "Ir", "Ir", "Sn", "Sn", "Sn", "Sn", "Ir", "Ir", "Ir", "Ir", "Sn", "Sn"], "cartesian_positions_angstrom": [[-2.063, 5.619, -15.206], [2.112, 5.683, -15.188], [0.008, 7.157, -14.343], [0.038, 1.253, -14.346], [0.018, 10.148, -14.051], [0.024, 4.246, -14.053], [-2.064, 8.592, -13.339], [2.111, 8.576, -13.348], [0.013, 11.652, -11.851], [0.014, 5.747, -11.85], [-2.073, 7.186, -11.208], [2.102, 7.187, -11.206], [0.011, 10.336, -9.496], [0.012, 4.432, -9.496], [2.098, 8.87, -9.3], [2.098, 2.965, -9.3], [0.005, 5.877, -7.351], [0.005, 11.781, -7.351], [-2.081, 7.35, -7.261], [2.094, 7.351, -7.261], [-2.087, 8.855, -5.218], [-2.087, 2.952, -5.218], [0.0, 10.331, -5.218], [0.0, 4.428, -5.218], [-4.174, 5.904, -3.131], [0.0, 5.904, -3.131], [-2.087, 7.38, -3.131], [2.087, 7.38, -3.131], [-2.087, 8.855, -1.044], [-2.087, 2.952, -1.044], [0.0, 10.331, -1.044], [0.0, 4.428, -1.044], [-4.174, 5.904, 1.044], [0.0, 5.904, 1.044], [-2.087, 7.38, 1.044], [2.087, 7.38, 1.044], [-2.087, 8.855, 3.131], [-2.087, 2.952, 3.131], [0.0, 10.331, 3.131], [0.0, 4.428, 3.131], [-4.174, 5.904, 5.218], [0.0, 5.904, 5.218], [-2.087, 7.38, 5.218], [2.087, 7.38, 5.218], [-0.001, 10.315, 7.284], [-0.011, 4.411, 7.283], [2.08, 8.846, 7.312], [-2.095, 8.846, 7.334], [-4.162, 5.918, 9.339], [-0.033, 5.914, 9.34], [2.076, 7.338, 9.382], [-2.096, 7.406, 9.468], [-0.02, 10.229, 11.311], [-0.01, 4.324, 11.314], [2.07, 8.674, 11.562], [-2.104, 8.772, 11.691], [-3.555, 5.432, 13.477], [-0.652, 5.434, 13.482], [2.079, 8.239, 14.453], [-2.093, 8.415, 14.556], [-0.018, 0.988, 15.564], [-0.011, 6.884, 15.575], [0.043, 9.785, 15.565], [-0.06, 3.886, 15.57], [2.077, 5.335, 16.476], [-2.104, 5.371, 16.622], [-0.161, 8.354, 17.873], [-0.172, 2.449, 17.871], [-2.256, 3.907, 18.876], [1.917, 3.913, 18.8], [-2.261, 6.862, 18.83], [1.915, 6.839, 18.744], [-0.151, 5.43, 19.816], [-0.182, 11.333, 19.813]]}, "structure_relaxed_in_r2scan": {"lattice_angstrom": [[4.174, 5.904, 0.0], [-4.174, 5.904, 0.0], [-0.126, -3.315, 36.334]], "species": ["Sn", "Sn", "Ir", "Ir", "Ir", "Ir", "Sn", "Sn", "Sn", "Sn", "P", "P", "P", "P", "In", "In", "In", "In", "P", "P", "In", "In", "P", "P", "In", "In", "P", "P", "In", "In", "P", "P", "In", "In", "P", "P", "In", "In", "P", "P", "In", "In", "P", "P", "P", "P", "In", "In", "In", "In", "P", "P", "P", "P", "In", "In", "Sn", "Sn", "Sn", "Sn", "Ir", "Ir", "Ir", "Ir", "Sn", "Sn", "Sn", "Sn", "Ir", "Ir", "Ir", "Ir", "Sn", "Sn"], "cartesian_positions_angstrom": [[-2.066, 5.597, -15.246], [2.11, 5.686, -15.236], [0.001, 7.143, -14.326], [0.04, 1.234, -14.332], [0.02, 10.169, -14.061], [0.022, 4.269, -14.068], [-2.069, 8.604, -13.388], [2.107, 8.573, -13.392], [0.012, 11.649, -11.846], [0.014, 5.746, -11.849], [-2.074, 7.188, -11.229], [2.1, 7.184, -11.217], [0.008, 10.336, -9.496], [0.009, 4.432, -9.498], [2.096, 8.86, -9.297], [2.096, 2.952, -9.301], [0.005, 5.872, -7.352], [0.005, 11.776, -7.351], [-2.082, 7.355, -7.263], [2.092, 7.354, -7.262], [-2.087, 8.855, -5.218], [-2.087, 2.952, -5.218], [0.0, 10.331, -5.218], [0.0, 4.428, -5.218], [-4.174, 5.904, -3.131], [0.0, 5.904, -3.131], [-2.087, 7.38, -3.131], [2.087, 7.38, -3.131], [-2.087, 8.855, -1.044], [-2.087, 2.952, -1.044], [0.0, 10.331, -1.044], [0.0, 4.428, -1.044], [-4.174, 5.904, 1.044], [0.0, 5.904, 1.044], [-2.087, 7.38, 1.044], [2.087, 7.38, 1.044], [-2.087, 8.855, 3.131], [-2.087, 2.952, 3.131], [0.0, 10.331, 3.131], [0.0, 4.428, 3.131], [-4.174, 5.904, 5.218], [0.0, 5.904, 5.218], [-2.087, 7.38, 5.218], [2.087, 7.38, 5.218], [-0.002, 10.319, 7.282], [-0.008, 4.415, 7.282], [2.082, 8.847, 7.311], [-2.092, 8.843, 7.335], [-4.156, 5.916, 9.332], [-0.031, 5.913, 9.334], [2.081, 7.343, 9.375], [-2.092, 7.41, 9.463], [-0.015, 10.247, 11.331], [0.005, 4.344, 11.334], [2.083, 8.671, 11.56], [-2.093, 8.762, 11.689], [-3.556, 5.447, 13.489], [-0.638, 5.442, 13.498], [2.092, 8.219, 14.458], [-2.083, 8.411, 14.567], [-0.004, 0.999, 15.576], [0.011, 6.898, 15.588], [0.054, 9.79, 15.546], [-0.036, 3.896, 15.559], [2.098, 5.328, 16.464], [-2.087, 5.342, 16.635], [-0.19, 8.356, 17.887], [-0.214, 2.457, 17.88], [-2.291, 3.912, 18.901], [1.883, 3.903, 18.78], [-2.299, 6.859, 18.833], [1.886, 6.845, 18.741], [-0.173, 5.444, 19.851], [-0.22, 11.337, 19.848]]}}, {"contact_face": "(0001)", "contact_strains_percent": [6.8, -4.3], "area_angstrom2": 98.6, "formula": "In50Ir42P49Sn42", "electron_barrier_eV": 0.5, "hole_barrier_eV": 0.84, "interface_energy_J_per_m2": 0.86, "k_mesh": [4, 2, 1], "largest_force_eV_per_angstrom": 0.046, "relaxation_settled": true, "thickest_mixed_layer_angstrom": 0.0, "contact_atoms": 84, "contact_atoms_over_3.6_angstrom_from_the_semiconductors": 62, "structure_from_the_learned_potential": {"lattice_angstrom": [[4.174, 5.904, 0.0], [-12.523, 5.904, 0.0], [-2.119, -1.252, 42.76]], "species": ["Sn", "Sn", "Sn", "Sn", "Sn", "Sn", "Sn", "Ir", "Ir", "Ir", "Ir", "Ir", "Ir", "Ir", "Sn", "Sn", "Sn", "Sn", "Sn", "Sn", "Sn", "P", "P", "In", "In", "P", "In", "In", "P", "P", "In", "P", "P", "In", "P", "In", "In", "P", "P", "P", "In", "P", "P", "In", "In", "In", "In", "In", "In", "In", "P", "P", "P", "P", "In", "In", "In", "In", "P", "P", "P", "P", "In", "In", "In", "In", "P", "P", "P", "P", "In", "In", "In", "In", "P", "P", "P", "P", "In", "In", "In", "In", "P", "P", "P", "P", "In", "In", "In", "In", "P", "P", "P", "P", "In", "P", "P", "In", "P", "In", "P", "In", "P", "In", "In", "P", "In", "P", "P", "In", "In", "P", "P", "In", "In", "P", "P", "In", "In", "In", "Ir", "Ir", "Ir", "Ir", "Ir", "Ir", "Ir", "Sn", "Sn", "Sn", "Sn", "Sn", "Sn", "Sn", "Ir", "Ir", "Ir", "Ir", "Ir", "Ir", "Ir", "Sn", "Sn", "Sn", "Sn", "Sn", "Sn", "Sn", "Ir", "Ir", "Ir", "Ir", "Ir", "Ir", "Ir", "Sn", "Sn", "Sn", "Sn", "Sn", "Sn", "Sn", "Ir", "Ir", "Ir", "Ir", "Ir", "Ir", "Ir", "Sn", "Sn", "Sn", "Sn", "Sn", "Sn", "Sn", "Ir", "Ir", "Ir", "Ir", "Ir", "Ir", "Ir"], "cartesian_positions_angstrom": [[-1.982, 1.803, -17.125], [-8.044, 6.694, -16.881], [-4.425, 8.532, -16.813], [-7.442, 11.172, -16.79], [-1.279, 6.057, -16.76], [1.646, 3.483, -16.748], [-4.912, 4.23, -16.7], [-5.787, 6.548, -15.466], [-2.394, 3.909, -15.495], [-8.431, 8.976, -15.456], [1.174, 5.877, -15.432], [0.054, 1.708, -15.388], [-2.25, 8.117, -15.325], [-9.435, 4.736, -15.301], [-3.511, 5.948, -14.279], [-10.099, 7.26, -14.247], [3.384, 5.269, -14.126], [-7.143, 4.807, -13.966], [-0.21, 4.056, -13.984], [-6.34, 8.633, -13.886], [-3.103, 2.073, -13.784], [-1.477, 8.559, -13.219], [-10.366, 7.253, -11.583], [-4.207, 6.066, -11.528], [4.129, 5.939, -11.484], [-6.26, 7.615, -11.472], [-0.044, 5.574, -11.474], [-8.202, 5.877, -11.454], [-1.961, 7.376, -11.407], [-2.265, 1.387, -11.407], [-10.393, 8.764, -9.477], [-4.155, 4.551, -9.442], [-8.386, 10.355, -9.397], [-2.189, 2.924, -9.398], [-8.27, 4.439, -9.351], [-6.173, 3.001, -9.359], [-6.248, 8.977, -9.354], [-0.016, 4.252, -9.313], [-10.43, 7.362, -7.32], [-6.247, 7.418, -7.316], [0.002, 5.859, -7.314], [-2.048, 7.381, -7.307], [-2.125, 1.467, -7.3], [4.152, 5.916, -7.298], [-4.163, 5.944, -7.291], [-8.324, 5.93, -7.279], [-6.262, 8.855, -5.218], [-6.262, 2.952, -5.218], [-10.436, 8.855, -5.218], [-2.087, 2.952, -5.218], [-8.349, 4.428, -5.218], [-4.174, 4.428, -5.218], [-8.349, 10.331, -5.218], [0.0, 4.428, -5.218], [-8.349, 5.904, -3.131], [-4.174, 5.904, -3.131], [-12.524, 5.904, -3.131], [0.0, 5.904, -3.131], [-6.262, 7.38, -3.131], [-2.087, 7.38, -3.131], [-10.436, 7.38, -3.131], [-2.087, 1.476, -3.131], [-6.262, 8.855, -1.044], [-6.262, 2.952, -1.044], [-10.436, 8.855, -1.044], [-2.087, 2.952, -1.044], [-8.349, 4.428, -1.044], [-4.174, 4.428, -1.044], [-8.349, 10.331, -1.044], [0.0, 4.428, -1.044], [-8.349, 5.904, 1.044], [-4.174, 5.904, 1.044], [-12.524, 5.904, 1.044], [0.0, 5.904, 1.044], [-6.262, 7.38, 1.044], [-2.087, 7.38, 1.044], [-10.436, 7.38, 1.044], [-2.087, 1.476, 1.044], [-6.262, 8.855, 3.131], [-6.262, 2.952, 3.131], [-10.436, 8.855, 3.131], [-2.087, 2.952, 3.131], [-8.349, 4.428, 3.131], [-4.174, 4.428, 3.131], [-8.349, 10.331, 3.131], [0.0, 4.428, 3.131], [-8.349, 5.904, 5.218], [-4.174, 5.904, 5.218], [-12.524, 5.904, 5.218], [0.0, 5.904, 5.218], [-6.262, 7.38, 5.218], [-2.087, 7.38, 5.218], [-10.436, 7.38, 5.218], [-2.087, 1.476, 5.218], [2.06, 3.028, 7.216], [-4.192, 4.349, 7.251], [-8.373, 4.376, 7.281], [-2.062, 2.972, 7.301], [-8.345, 10.338, 7.314], [-6.282, 8.814, 7.348], [0.002, 4.483, 7.338], [-2.107, 8.809, 7.356], [-10.462, 7.479, 9.25], [-4.171, 5.773, 9.323], [-0.041, 0.086, 9.331], [-6.296, 7.216, 9.351], [-8.462, 5.806, 9.38], [-2.07, 7.251, 9.39], [-2.082, 1.639, 9.457], [0.112, 5.906, 9.491], [1.205, 2.687, 11.383], [-6.125, 4.499, 11.58], [-3.524, 5.059, 11.783], [-5.944, 7.814, 11.812], [-9.418, 4.776, 11.83], [-8.435, 11.223, 11.845], [0.463, 5.01, 11.977], [-1.965, 7.5, 11.96], [-2.451, 2.328, 11.971], [-8.878, 7.533, 12.918], [-4.657, 3.539, 13.118], [-1.618, 4.795, 13.101], [-11.432, 6.718, 13.188], [2.328, 5.91, 13.201], [-7.424, 9.71, 13.236], [-7.172, 5.341, 13.318], [-4.117, 6.611, 13.361], [-0.612, 2.27, 14.581], [-2.989, 8.852, 14.589], [-0.028, 6.591, 14.594], [-6.348, 7.339, 14.876], [-9.982, 5.399, 14.954], [-9.553, 9.84, 14.922], [-3.444, 4.757, 15.197], [-4.942, 2.774, 16.08], [-10.836, 7.815, 16.035], [-1.018, 4.467, 16.053], [2.203, 6.242, 16.061], [-7.662, 5.195, 16.12], [-7.214, 9.428, 16.189], [-4.128, 7.084, 16.255], [1.144, 4.149, 17.57], [-12.151, 5.861, 17.488], [-1.826, 6.682, 17.582], [-2.495, 2.558, 17.496], [-4.881, 9.277, 17.633], [-5.458, 5.062, 17.629], [-8.528, 7.432, 17.471], [-1.169, 4.455, 18.905], [2.304, 6.178, 18.904], [-4.156, 7.0, 18.992], [-4.762, 2.801, 18.908], [-7.251, 9.48, 18.904], [-7.771, 5.315, 18.961], [-10.774, 7.78, 18.878], [-0.528, 2.2, 20.337], [-9.512, 9.821, 20.3], [-3.473, 4.756, 20.36], [0.058, 6.461, 20.372], [-6.496, 7.288, 20.35], [-2.899, 8.965, 20.354], [-10.116, 5.52, 20.312], [-1.182, 4.472, 21.732], [2.366, 6.14, 21.739], [-4.212, 7.011, 21.784], [-4.8, 2.804, 21.729], [-7.243, 9.492, 21.768], [-7.804, 5.28, 21.731], [-10.726, 7.817, 21.683], [1.128, 4.147, 23.128], [-11.994, 5.886, 23.095], [-1.924, 6.739, 23.145], [-2.503, 2.494, 23.106], [-4.943, 9.234, 23.172], [-5.5, 5.074, 23.129], [-8.477, 7.466, 23.144], [-1.204, 4.42, 24.504], [2.447, 6.177, 24.509], [-4.213, 7.018, 24.61], [-4.781, 2.883, 24.522], [-7.315, 9.486, 24.56], [-7.769, 5.237, 24.563], [-10.736, 7.829, 24.54]]}, "structure_relaxed_in_r2scan": {"lattice_angstrom": [[4.174, 5.904, 0.0], [-12.523, 5.904, 0.0], [-2.099, -1.242, 42.766]], "species": ["Sn", "Sn", "Sn", "Sn", "Sn", "Sn", "Sn", "Ir", "Ir", "Ir", "Ir", "Ir", "Ir", "Ir", "Sn", "Sn", "Sn", "Sn", "Sn", "Sn", "Sn", "P", "P", "In", "In", "P", "In", "In", "P", "P", "In", "P", "P", "In", "P", "In", "In", "P", "P", "P", "In", "P", "P", "In", "In", "In", "In", "In", "In", "In", "P", "P", "P", "P", "In", "In", "In", "In", "P", "P", "P", "P", "In", "In", "In", "In", "P", "P", "P", "P", "In", "In", "In", "In", "P", "P", "P", "P", "In", "In", "In", "In", "P", "P", "P", "P", "In", "In", "In", "In", "P", "P", "P", "P", "In", "P", "P", "In", "P", "In", "P", "In", "P", "In", "In", "P", "In", "P", "P", "In", "In", "P", "P", "In", "In", "P", "P", "In", "In", "In", "Ir", "Ir", "Ir", "Ir", "Ir", "Ir", "Ir", "Sn", "Sn", "Sn", "Sn", "Sn", "Sn", "Sn", "Ir", "Ir", "Ir", "Ir", "Ir", "Ir", "Ir", "Sn", "Sn", "Sn", "Sn", "Sn", "Sn", "Sn", "Ir", "Ir", "Ir", "Ir", "Ir", "Ir", "Ir", "Sn", "Sn", "Sn", "Sn", "Sn", "Sn", "Sn", "Ir", "Ir", "Ir", "Ir", "Ir", "Ir", "Ir", "Sn", "Sn", "Sn", "Sn", "Sn", "Sn", "Sn", "Ir", "Ir", "Ir", "Ir", "Ir", "Ir", "Ir"], "cartesian_positions_angstrom": [[-2.016, 1.775, -17.046], [-8.069, 6.686, -16.844], [-4.373, 8.57, -16.756], [-7.448, 11.192, -16.838], [-1.297, 6.06, -16.792], [1.642, 3.448, -16.83], [-4.879, 4.222, -16.717], [-5.738, 6.525, -15.528], [-2.376, 3.933, -15.497], [-8.464, 9.015, -15.507], [1.109, 5.772, -15.474], [0.118, 1.678, -15.445], [-2.194, 8.129, -15.275], [-9.479, 4.788, -15.316], [-3.503, 5.946, -14.256], [-10.095, 7.336, -14.221], [3.349, 5.265, -14.134], [-7.157, 4.798, -14.06], [-0.212, 3.966, -13.934], [-6.358, 8.61, -13.963], [-3.159, 2.039, -13.866], [-1.517, 8.589, -13.151], [-10.376, 7.251, -11.585], [-4.209, 6.072, -11.506], [4.097, 5.942, -11.506], [-6.268, 7.618, -11.528], [-0.037, 5.529, -11.464], [-8.202, 5.893, -11.438], [-1.949, 7.36, -11.386], [-2.294, 1.403, -11.467], [-10.396, 8.77, -9.472], [-4.158, 4.554, -9.436], [-8.396, 10.367, -9.408], [-2.194, 2.915, -9.422], [-8.278, 4.426, -9.368], [-6.17, 3.001, -9.342], [-6.269, 8.966, -9.376], [-0.023, 4.251, -9.293], [-10.431, 7.364, -7.323], [-6.255, 7.423, -7.325], [0.006, 5.86, -7.31], [-2.052, 7.378, -7.301], [-2.125, 1.472, -7.307], [4.149, 5.914, -7.307], [-4.169, 5.944, -7.292], [-8.328, 5.926, -7.289], [-6.262, 8.855, -5.218], [-6.262, 2.952, -5.218], [-10.436, 8.855, -5.218], [-2.087, 2.952, -5.218], [-8.349, 4.428, -5.218], [-4.174, 4.428, -5.218], [-8.349, 10.331, -5.218], [0.0, 4.428, -5.218], [-8.349, 5.904, -3.131], [-4.174, 5.904, -3.131], [-12.524, 5.904, -3.131], [0.0, 5.904, -3.131], [-6.262, 7.38, -3.131], [-2.087, 7.38, -3.131], [-10.436, 7.38, -3.131], [-2.087, 1.476, -3.131], [-6.262, 8.855, -1.044], [-6.262, 2.952, -1.044], [-10.436, 8.855, -1.044], [-2.087, 2.952, -1.044], [-8.349, 4.428, -1.044], [-4.174, 4.428, -1.044], [-8.349, 10.331, -1.044], [0.0, 4.428, -1.044], [-8.349, 5.904, 1.044], [-4.174, 5.904, 1.044], [-12.524, 5.904, 1.044], [0.0, 5.904, 1.044], [-6.262, 7.38, 1.044], [-2.087, 7.38, 1.044], [-10.436, 7.38, 1.044], [-2.087, 1.476, 1.044], [-6.262, 8.855, 3.131], [-6.262, 2.952, 3.131], [-10.436, 8.855, 3.131], [-2.087, 2.952, 3.131], [-8.349, 4.428, 3.131], [-4.174, 4.428, 3.131], [-8.349, 10.331, 3.131], [0.0, 4.428, 3.131], [-8.349, 5.904, 5.218], [-4.174, 5.904, 5.218], [-12.524, 5.904, 5.218], [0.0, 5.904, 5.218], [-6.262, 7.38, 5.218], [-2.087, 7.38, 5.218], [-10.436, 7.38, 5.218], [-2.087, 1.476, 5.218], [2.059, 3.022, 7.219], [-4.192, 4.339, 7.246], [-8.387, 4.357, 7.248], [-2.057, 2.967, 7.306], [-8.352, 10.338, 7.313], [-6.296, 8.803, 7.357], [0.004, 4.484, 7.333], [-2.113, 8.81, 7.35], [-10.484, 7.481, 9.258], [-4.175, 5.747, 9.33], [-0.051, 0.054, 9.353], [-6.317, 7.173, 9.347], [-8.508, 5.77, 9.347], [-2.081, 7.228, 9.364], [-2.07, 1.661, 9.484], [0.132, 5.922, 9.468], [1.198, 2.686, 11.4], [-6.229, 4.504, 11.683], [-3.583, 5.019, 11.818], [-6.001, 7.757, 11.806], [-9.426, 4.755, 11.788], [-8.459, 11.154, 11.858], [0.469, 5.053, 11.972], [-2.001, 7.496, 11.905], [-2.44, 2.386, 11.997], [-8.923, 7.55, 12.924], [-4.736, 3.482, 13.169], [-1.617, 4.9, 13.073], [-11.457, 6.678, 13.182], [2.311, 5.942, 13.205], [-7.376, 9.672, 13.273], [-7.296, 5.328, 13.429], [-4.12, 6.647, 13.386], [-0.569, 2.219, 14.676], [-2.963, 8.832, 14.662], [-0.022, 6.626, 14.562], [-6.345, 7.375, 14.881], [-9.946, 5.389, 14.936], [-9.486, 9.909, 14.969], [-3.427, 4.762, 15.179], [-4.891, 2.778, 16.121], [-10.762, 7.822, 16.029], [-1.009, 4.488, 16.054], [2.146, 6.24, 16.101], [-7.646, 5.218, 16.181], [-7.172, 9.454, 16.244], [-4.14, 7.069, 16.301], [1.131, 4.122, 17.572], [-12.141, 5.907, 17.444], [-1.82, 6.681, 17.569], [-2.483, 2.583, 17.493], [-4.851, 9.29, 17.644], [-5.447, 5.04, 17.644], [-8.494, 7.429, 17.49], [-1.173, 4.465, 18.929], [2.326, 6.173, 18.898], [-4.148, 6.999, 19.021], [-4.744, 2.801, 18.938], [-7.24, 9.516, 18.92], [-7.749, 5.319, 19.015], [-10.729, 7.788, 18.896], [-0.506, 2.188, 20.3], [-9.485, 9.836, 20.318], [-3.47, 4.777, 20.386], [0.082, 6.472, 20.354], [-6.476, 7.333, 20.339], [-2.876, 8.957, 20.37], [-10.094, 5.532, 20.331], [-1.156, 4.46, 21.698], [2.37, 6.142, 21.715], [-4.217, 7.021, 21.812], [-4.777, 2.801, 21.734], [-7.218, 9.512, 21.781], [-7.762, 5.295, 21.723], [-10.723, 7.82, 21.671], [1.121, 4.126, 23.112], [-12.02, 5.888, 23.107], [-1.909, 6.72, 23.116], [-2.48, 2.514, 23.084], [-4.907, 9.276, 23.174], [-5.507, 5.043, 23.16], [-8.454, 7.468, 23.111], [-1.194, 4.456, 24.475], [2.378, 6.193, 24.454], [-4.185, 7.019, 24.601], [-4.752, 2.837, 24.501], [-7.278, 9.479, 24.548], [-7.771, 5.286, 24.578], [-10.692, 7.81, 24.507]]}}, {"contact_face": "(10-10)", "contact_strains_percent": [4.8, 4.7], "area_angstrom2": 73.9, "formula": "In39Ir18P39Sn24", "electron_barrier_eV": 0.52, "hole_barrier_eV": 0.82, "interface_energy_J_per_m2": 0.79, "k_mesh": [4, 4, 1], "largest_force_eV_per_angstrom": 0.091, "relaxation_settled": true, "thickest_mixed_layer_angstrom": 0.0, "contact_atoms": 42, "contact_atoms_over_3.6_angstrom_from_the_semiconductors": 30, "structure_from_the_learned_potential": {"lattice_angstrom": [[4.174, 5.904, 0.0], [-8.349, 5.904, 0.0], [-5.557, 0.971, 39.622]], "species": ["Sn", "Sn", "Sn", "Ir", "Ir", "Ir", "Ir", "Ir", "Ir", "Sn", "Sn", "Sn", "Sn", "Sn", "Sn", "P", "In", "In", "P", "P", "In", "In", "P", "P", "In", "In", "P", "P", "In", "In", "P", "P", "In", "In", "P", "P", "In", "In", "P", "In", "In", "In", "P", "P", "P", "In", "In", "In", "P", "P", "P", "In", "In", "In", "P", "P", "P", "In", "In", "In", "P", "P", "P", "In", "In", "In", "P", "P", "P", "In", "In", "In", "P", "P", "P", "In", "P", "P", "In", "In", "P", "P", "In", "In", "P", "P", "In", "In", "P", "P", "In", "In", "P", "Sn", "Sn", "Sn", "Sn", "Sn", "Sn", "Ir", "Ir", "Ir", "Ir", "Ir", "Ir", "Sn", "Sn", "Sn", "Sn", "Sn", "Sn", "Ir", "Ir", "Ir", "Ir", "Ir", "Ir", "Sn", "Sn", "Sn"], "cartesian_positions_angstrom": [[-5.405, 6.265, -18.685], [0.166, 8.254, -18.558], [1.445, 4.208, -18.542], [-4.721, 8.684, -17.663], [-3.286, 4.839, -17.625], [0.765, 1.751, -17.594], [-1.954, 9.757, -17.576], [-0.596, 5.798, -17.554], [2.227, 6.616, -17.545], [-1.296, 3.266, -16.656], [-4.1, 11.069, -16.506], [-2.574, 7.35, -16.481], [-5.954, 7.634, -15.566], [-4.834, 5.043, -15.529], [0.732, 6.349, -15.344], [-4.055, 10.478, -13.776], [-2.108, 2.836, -13.772], [-2.305, 8.499, -13.732], [0.01, 4.558, -13.563], [-4.314, 4.063, -13.313], [2.159, 3.237, -13.285], [-8.28, 5.959, -11.59], [-2.023, 1.516, -11.538], [-2.163, 7.297, -11.47], [0.023, 5.97, -11.446], [-4.225, 5.822, -11.433], [-6.206, 7.435, -11.399], [-4.157, 10.378, -9.459], [-2.049, 2.959, -9.417], [-2.13, 8.829, -9.413], [0.023, 4.459, -9.377], [-4.191, 4.358, -9.354], [2.111, 2.994, -9.322], [-4.167, 11.805, -7.32], [2.102, 7.386, -7.318], [-2.1, 7.374, -7.308], [-4.173, 5.885, -7.303], [0.003, 5.924, -7.289], [-6.248, 7.372, -7.284], [-2.087, 8.855, -5.218], [-6.262, 8.855, -5.218], [-2.087, 2.952, -5.218], [-4.174, 4.428, -5.218], [-4.174, 10.331, -5.218], [0.0, 4.428, -5.218], [-4.174, 5.904, -3.131], [-4.174, 11.807, -3.131], [0.0, 5.904, -3.131], [-2.087, 7.38, -3.131], [-6.262, 7.38, -3.131], [2.087, 7.38, -3.131], [-2.087, 8.855, -1.044], [-6.262, 8.855, -1.044], [-2.087, 2.952, -1.044], [-4.174, 4.428, -1.044], [-4.174, 10.331, -1.044], [0.0, 4.428, -1.044], [-4.174, 5.904, 1.044], [-8.349, 5.904, 1.044], [0.0, 5.904, 1.044], [-2.087, 7.38, 1.044], [-6.262, 7.38, 1.044], [2.087, 7.38, 1.044], [-2.087, 8.855, 3.131], [-6.262, 8.855, 3.131], [-2.087, 2.952, 3.131], [-4.174, 4.428, 3.131], [-4.174, 10.331, 3.131], [0.0, 4.428, 3.131], [-4.174, 5.904, 5.218], [-8.349, 5.904, 5.218], [0.0, 5.904, 5.218], [-2.087, 7.38, 5.218], [-6.262, 7.38, 5.218], [2.087, 7.38, 5.218], [-2.074, 8.902, 7.251], [-0.026, 4.362, 7.263], [-4.17, 10.353, 7.306], [-6.243, 8.85, 7.324], [-2.142, 2.93, 7.322], [-4.169, 4.482, 7.367], [-2.053, 7.428, 9.318], [-0.069, 5.82, 9.344], [-0.004, 0.062, 9.37], [1.99, 7.299, 9.381], [-6.223, 7.417, 9.453], [-4.13, 5.957, 9.506], [-2.043, 9.143, 11.194], [-0.164, 4.062, 11.224], [-4.191, 10.458, 11.488], [-2.326, 2.598, 11.639], [-6.316, 8.726, 11.695], [-4.078, 4.569, 11.691], [-7.614, 6.35, 13.259], [-0.673, 5.058, 13.434], [-1.809, 7.645, 13.479], [1.61, 7.333, 14.376], [-4.107, 5.153, 14.428], [-5.478, 9.215, 14.582], [-6.105, 6.637, 15.454], [3.599, 5.82, 15.482], [-1.958, 3.839, 15.471], [-3.424, 7.676, 15.515], [0.866, 4.871, 15.538], [-0.536, 8.655, 15.575], [-2.672, 10.13, 16.459], [0.191, 2.375, 16.45], [-1.324, 6.241, 16.595], [-4.684, 6.939, 17.808], [2.328, 5.063, 17.808], [-3.198, 3.082, 17.785], [-1.12, 1.608, 18.713], [-2.569, 5.487, 18.863], [-3.969, 9.428, 18.728], [-6.717, 8.481, 18.776], [0.224, 6.526, 18.744], [-5.341, 4.47, 18.753], [-7.396, 6.008, 19.706], [-0.413, 4.071, 19.743], [-1.922, 7.957, 19.754]]}, "structure_relaxed_in_r2scan": {"lattice_angstrom": [[4.174, 5.904, 0.0], [-8.349, 5.904, 0.0], [-5.571, 1.061, 39.573]], "species": ["Sn", "Sn", "Sn", "Ir", "Ir", "Ir", "Ir", "Ir", "Ir", "Sn", "Sn", "Sn", "Sn", "Sn", "Sn", "P", "In", "In", "P", "P", "In", "In", "P", "P", "In", "In", "P", "P", "In", "In", "P", "P", "In", "In", "P", "P", "In", "In", "P", "In", "In", "In", "P", "P", "P", "In", "In", "In", "P", "P", "P", "In", "In", "In", "P", "P", "P", "In", "In", "In", "P", "P", "P", "In", "In", "In", "P", "P", "P", "In", "In", "In", "P", "P", "P", "In", "P", "P", "In", "In", "P", "P", "In", "In", "P", "P", "In", "In", "P", "P", "In", "In", "P", "Sn", "Sn", "Sn", "Sn", "Sn", "Sn", "Ir", "Ir", "Ir", "Ir", "Ir", "Ir", "Sn", "Sn", "Sn", "Sn", "Sn", "Sn", "Ir", "Ir", "Ir", "Ir", "Ir", "Ir", "Sn", "Sn", "Sn"], "cartesian_positions_angstrom": [[-5.395, 6.255, -18.65], [0.131, 8.233, -18.532], [1.391, 4.176, -18.53], [-4.749, 8.706, -17.674], [-3.265, 4.804, -17.615], [0.739, 1.72, -17.586], [-1.973, 9.764, -17.575], [-0.634, 5.766, -17.556], [2.202, 6.586, -17.583], [-1.319, 3.208, -16.646], [-4.13, 11.066, -16.505], [-2.584, 7.364, -16.476], [-5.953, 7.645, -15.568], [-4.829, 5.05, -15.54], [0.694, 6.355, -15.373], [-4.051, 10.488, -13.788], [-2.048, 2.884, -13.769], [-2.32, 8.493, -13.729], [0.037, 4.574, -13.543], [-4.302, 4.041, -13.332], [2.17, 3.261, -13.268], [-8.28, 5.962, -11.592], [-2.009, 1.537, -11.546], [-2.157, 7.295, -11.465], [0.045, 5.992, -11.436], [-4.216, 5.808, -11.448], [-6.197, 7.43, -11.411], [-4.154, 10.384, -9.461], [-2.041, 2.97, -9.423], [-2.131, 8.828, -9.413], [0.03, 4.471, -9.378], [-4.191, 4.362, -9.36], [2.116, 2.992, -9.33], [-4.164, 11.808, -7.323], [2.106, 7.396, -7.323], [-2.1, 7.377, -7.306], [-4.172, 5.884, -7.308], [0.007, 5.928, -7.29], [-6.246, 7.379, -7.288], [-2.087, 8.855, -5.218], [-6.262, 8.855, -5.218], [-2.087, 2.952, -5.218], [-4.174, 4.428, -5.218], [-4.174, 10.331, -5.218], [0.0, 4.428, -5.218], [-4.174, 5.904, -3.131], [-4.174, 11.807, -3.131], [0.0, 5.904, -3.131], [-2.087, 7.38, -3.131], [-6.262, 7.38, -3.131], [2.087, 7.38, -3.131], [-2.087, 8.855, -1.044], [-6.262, 8.855, -1.044], [-2.087, 2.952, -1.044], [-4.174, 4.428, -1.044], [-4.174, 10.331, -1.044], [0.0, 4.428, -1.044], [-4.174, 5.904, 1.044], [-8.349, 5.904, 1.044], [0.0, 5.904, 1.044], [-2.087, 7.38, 1.044], [-6.262, 7.38, 1.044], [2.087, 7.38, 1.044], [-2.087, 8.855, 3.131], [-6.262, 8.855, 3.131], [-2.087, 2.952, 3.131], [-4.174, 4.428, 3.131], [-4.174, 10.331, 3.131], [0.0, 4.428, 3.131], [-4.174, 5.904, 5.218], [-8.349, 5.904, 5.218], [0.0, 5.904, 5.218], [-2.087, 7.38, 5.218], [-6.262, 7.38, 5.218], [2.087, 7.38, 5.218], [-2.069, 8.896, 7.26], [-0.026, 4.366, 7.265], [-4.169, 10.355, 7.306], [-6.24, 8.851, 7.326], [-2.14, 2.929, 7.324], [-4.166, 4.483, 7.368], [-2.043, 7.426, 9.339], [-0.059, 5.808, 9.356], [0.009, 0.069, 9.365], [1.996, 7.299, 9.379], [-6.216, 7.424, 9.455], [-4.128, 5.956, 9.508], [-2.036, 9.17, 11.186], [-0.158, 4.056, 11.25], [-4.173, 10.47, 11.488], [-2.336, 2.586, 11.648], [-6.273, 8.766, 11.683], [-4.073, 4.58, 11.709], [-7.661, 6.405, 13.283], [-0.683, 5.086, 13.449], [-1.798, 7.675, 13.498], [1.604, 7.35, 14.398], [-4.128, 5.165, 14.439], [-5.482, 9.201, 14.592], [-6.108, 6.642, 15.487], [3.598, 5.814, 15.504], [-1.962, 3.854, 15.479], [-3.442, 7.675, 15.514], [0.882, 4.846, 15.529], [-0.554, 8.696, 15.598], [-2.704, 10.134, 16.448], [0.165, 2.377, 16.431], [-1.322, 6.252, 16.603], [-4.653, 6.903, 17.812], [2.337, 5.039, 17.804], [-3.192, 3.044, 17.788], [-1.108, 1.58, 18.706], [-2.562, 5.452, 18.862], [-3.967, 9.392, 18.719], [-6.707, 8.454, 18.727], [0.226, 6.492, 18.774], [-5.35, 4.441, 18.709], [-7.388, 5.976, 19.658], [-0.392, 4.028, 19.718], [-1.91, 7.93, 19.723]]}}], "notes_on_the_results": {"notes": ["in cell 1 the two interfaces together are rich in the semiconductor's anions, as the search could choose among a face's endings and add atoms; a real contact with fewer to draw on could have another barrier", "the search could add or remove atoms at the chemical potentials given, as if from a reservoir, and the interface energy includes what that gained; had the two crystals been their only source, with pure elements left over, the same cells would give 0.94 J/m², or less if those elements reacted in turn"]}, "run_times": ["structure search with the learned potential PET-MAD, 3 runs (74 to 183 atoms): 471 to 1,099 s each on 16 vCPUs (AMD EPYC, Intel Xeon).", "r²SCAN relaxation in our DFT code, 3 runs (74 to 183 atoms): 51 to 440 s each on 16 vCPUs (AMD EPYC, Intel Xeon).", "r²SCAN single point in our DFT code (74 atoms): 277 s on 16 vCPUs (Intel Xeon).", "r²SCAN single point in our DFT code (183 atoms): 125 s on 60 vCPUs (AMD EPYC).", "r²SCAN single point in our DFT code (120 atoms): 158 s on 16 vCPUs (AMD EPYC)."]}